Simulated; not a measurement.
{"fragment": "Ti(CH3)Cp", "formula": "TiC6H8", "abbreviations": {"Cp": "cyclopentadienyl, C5H5"}, "face": "TiN(100)", "about": "Part of a network of reactions for the thermal atomic layer deposition of TiN on itself. The slab was cut from the crystal at rev-vdW-DF2's lattice (a = 4.230 Å), and is 6.4 Å thick, with its lowest 50% of atoms held and N and Ti outermost. In rev-vdW-DF2 it had the lowest surface energy of 6 endings with the film's own formula, of 6 low-index faces that aren't polar, each in its smallest cell. In rev-vdW-DF2's tests of this slab with Cl, CO and an adatom, a finer k-mesh than the energies' moved an energy of adsorption by up to 0.03 eV (1.4%), a wider cell (where the site was the same) by 0.010 eV (0.5%), and more held layers by 0.12 eV (6.2%), where the percentages are of those energies' mean size. Its low work function can bring the program's warning of density in the vacuum, but 7.5 Å more vacuum moved the energies of NH₃, NH₂ and Br by under 0.001 eV (0.1% of their binding). Vibrations are taken on a rigid slab, so by the reduced mass the stretch of a bond to one of its N, other than H's, can be a quarter or more too low.", "method": "Plane-wave PAW DFT. rev-vdW-DF2 made the structures and vibrations, from starts that learned potentials proposed, and r²SCAN+rVV10, optB88-vdW and RPBE are single points on those structures. optB88-vdW is close kin to rev-vdW-DF2, so their agreement shows little, and RPBE has no dispersion, so it binds large fragments too weakly. A star marks what is adsorbed. Each fragment is alone in its cell on a clean face, where a film that grows is crowded and rough. Energies are electronic, with no zero-point energy unless they say so. The slab is Ti48N48, with its lowest 48 atoms held, in a cell of 1.07 nm² by 25 Å, with a dipole correction. Its k-mesh is 2×2 shifted for structures and 3×3 for energies, which are extrapolated from a Gaussian smearing of 0.2 eV. Each energy had a search for lower electronic states. rev-vdW-DF2's also tested for a magnet, and the other methods have spin only where it found one. Free molecules and solids were relaxed in rev-vdW-DF2 too, in cells and meshes of their own, and each method has one cutoff for them and the slab. Atoms count as bonded within 1.22 times the sum of their covalent radii plus 0.1 Å, and hollows of different stacking aren't told apart. Wavenumbers are with the slab held still, so by the reduced mass the stretch of a bond to one of its atoms is too low, by up to about half where that atom is much the lighter.", "search": "The learned potential PET-MAD relaxed 112 starts, which were made by docking it at random sites. It then tried 96 changes to the lowest. Another learned potential relaxed 144 more starts. DFT relaxed 2 of the proposed structures.", "known_errors": ["Against 9 binding energies of H, O and small molecules on Ru, Rh and Ir, derived from measurements, the mean absolute error was 0.33 eV (29% of the mean size) in rev-vdW-DF2, 0.49 (43%) in r²SCAN+rVV10, 0.33 (29%) in optB88-vdW and 0.29 (25%) in RPBE. In rev-vdW-DF2, all of them were too strong. RPBE's error is mostly that of NH₃ and two alkanes, which it binds too weakly or not at all. In rev-vdW-DF2, 7 differences between them of over 0.2 eV (0.61 on average) were 25% off, and 100% had the right sign. So rev-vdW-DF2 missed our pass mark (0.2 eV and 25%, with differences under 50% off and 85% right in sign). Trends between faces are barely tested. No measured case had a halogen, a precursor or a large ligand, or was on Mo or a compound.", "In all 26 whole reactions that were checked against tabulated enthalpies (of metal halides, carbonyls and RuO₄), all four methods put the way from the gaseous precursor to the film too far uphill, by a mean 1.6 to 1.9 eV a molecule (47% to 57% of the mean size). Their spread doesn't show this error, and how it's shared among the steps is unknown.", "A random 75 early fragments were searched again, about three times as hard and from another seed. In rev-vdW-DF2 that found a state over 0.1 eV lower (3% of a mean formation energy) in 6 of them, by at most 0.8 eV. The larger ones among them had had about 50 to 65 starts on PET-MAD, where later ones have 112."], "first_starts_that_became_something_else_on_PET-MAD": {"TiH(cyclo[CCHCHCHCH])(CH3)*": 2}, "formation_energy_eV": {"reaction": "Ti(solid) + 6 CH4(g) → Ti(CH3)(Cp)* + 8 H2(g)", "rev-vdW-DF2": 4.66, "r²SCAN+rVV10": 5.08, "optB88-vdW": 4.47, "RPBE": 6.65, "range": "2.18 eV, 42% of their mean size (0.61 eV without RPBE)", "signs": "agree"}, "in_rev-vdW-DF2": {"bonded": "Ti to 1 N and 4 Ti; C to 1 Ti", "bonds_to_the_slab_Å": {"Ti1–N(s)": [1.93], "Ti1–Ti(s)": [2.89, 2.99, 2.99, 3.0], "C2–Ti(s)": [2.43]}, "own_bonds_Å": {"Ti1–C2": 2.15, "Ti1–C6": 2.43, "Ti1–C8": 2.43, "C6–C8": 1.42, "Ti1–C10": 2.35, "C8–C10": 1.42, "Ti1–C12": 2.31, "C10–C12": 1.44, "Ti1–C14": 2.35, "C6–C14": 1.42, "C12–C14": 1.44}, "bader_charge_e": 0.04, "bader_charges_e": {"Ti1": 1.31, "C2": -0.58, "C6": -0.13, "C8": -0.13, "C10": -0.16, "C12": -0.28, "C14": -0.17}, "work_function_eV": {"clean": 3.17, "with_it": 3.33}, "d_band_centre_of_the_bonded_atoms_when_clean_eV": 0.79, "largest_move_of_a_slab_atom_Å": 0.14, "wavenumbers_cm-1": "50 83 89 101 131 145 211 267 280 283 341 351 385 428 497 592 594 743 753 792 812 825 874 879 982 984 1034 1050 1101 1127 1230 1325 1351 1361 1363 1407 1414 2855 2926 2950 3010 3118 3131 3148 3151", "poses_and_their_eV_above_it_on_the_structures_mesh": [["Ti to 1 N and 4 Ti; C to 1 Ti", 0.0], ["Ti to 2 N and 2 Ti; C to 1 Ti", 0.5]], "structure_Å": "Ti1 0.00 0.00 1.93; C2 2.06 0.41 2.40; H3 1.82 1.28 3.05; H4 2.16 -0.49 3.04; H5 3.08 0.61 2.01; C6 -0.79 0.54 4.16; H7 -0.26 1.28 4.77; C8 -0.53 -0.85 4.15; H9 0.22 -1.36 4.74; C10 -1.37 -1.45 3.18; H11 -1.45 -2.51 2.96; C12 -2.17 -0.41 2.60; H13 -3.09 -0.57 2.01; C14 -1.79 0.83 3.20; H15 -2.24 1.80 3.01; Ti(s) 0.39 -2.17 -0.09; Ti(s) -0.47 2.16 -0.09; Ti(s) 2.08 0.42 -0.02; Ti(s) -2.18 -0.43 -0.09; N(s) -0.05 0.00 0.00"}, "run_times": ["a search for a fragment's poses with the learned potential PET-MAD (111 atoms): 544 s on 16 vCPUs (AMD EPYC).", "relaxations with a learned potential, and not DFT (111 atoms): 17 s on one shared H100.", "rev-vdW-DF2 relaxation of a slab, 3 runs (96 to 111 atoms): 72 to 420 s each on 16 vCPUs (AMD EPYC, Intel Xeon).", "rev-vdW-DF2 single point on a slab, with a search for lower electronic states, 3 runs (96 to 111 atoms): 53 to 469 s each on 16 vCPUs (AMD EPYC, Intel Xeon).", "r²SCAN+rVV10 single point on a slab, with a search for lower electronic states, 2 runs (96 to 111 atoms): 141 to 182 s each on 16 vCPUs (AMD EPYC).", "optB88-vdW single point on a slab, with a search for lower electronic states, 2 runs (96 to 111 atoms): 53 to 99 s each on 16 vCPUs (AMD EPYC, Intel Xeon).", "RPBE single point on a slab, with a search for lower electronic states, 2 runs (96 to 111 atoms): 59 to 125 s each on 16 vCPUs (AMD EPYC, Intel Xeon).", "rev-vdW-DF2 force constants of an adsorbate by finite differences in the DFT code, 3 runs (111 atoms): 540 to 844 s each on 16 vCPUs (AMD EPYC, Intel Xeon)."]}